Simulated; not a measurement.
{"formula": "Ga3Al4", "space_group": "Immm", "property": "orbital make-up of the electronic states", "method": {"name": "r²SCAN, with Löwdin's projections of the states", "program": "our DFT code", "known_error": "In our tests on 61 crystals, our DFT code and VASP agreed within 0.05 eV on a centre and 1 point on a share nine times in ten, but another choice of orbitals often changes a share by 10 to 60% of itself, and typically moves a centre by 0.1 eV, or by 0.3 for an early metal's d and 0.7 for a metal's p."}, "notes": ["Our DFT code projects the states on free atoms' orbitals, made orthogonal by Löwdin's method, and our own script averages over energy, so counts and shares are approximate.", "A shell's centre is the mean energy of the middle 80% of its filled states, over all its element's atoms, and its marks are the means around their 10% and 90% points. Its count includes its share of the bonds, so a formally empty shell has one too.", "Energies are from the Fermi level, and states are counted down to −17 eV. A shell may have gaps between its marks, so its centre is a mean and needn't be a level. Weight in a distant band can pull a mark far out, and the centre too.", "Densities of states are of both spins, and are converged to about 5%, except beside narrow peaks and in dips. Those at the Fermi level are averaged over about 0.1 eV, so beside a steep edge they take in its tail.", "The rest of the states lies in shells that aren't named, such as most elements' outer s, or in no orbital, as between the atoms."], "values": {"filled_shells": {"Ga 4s": {"electrons_per_atom": 1.2, "centre_eV": -5.68, "lower_mark_eV": -10.5, "upper_mark_eV": -1.0}, "Ga 4p": {"electrons_per_atom": 2.0, "centre_eV": -4.54, "lower_mark_eV": -9.3, "upper_mark_eV": -0.9}, "Al 3p": {"electrons_per_atom": 1.9, "centre_eV": -4.79, "lower_mark_eV": -9.8, "upper_mark_eV": -0.9}}, "states_at_the_fermi_level_per_eV_per_atom": 0.37, "mean_states_per_eV_per_atom_in_ranges_from_the_fermi_level": {"−1.5 to 0 eV": 0.34, "−0.3 to 0 eV": 0.36, "0 to 0.3 eV": 0.37, "0 to 1.5 eV": 0.38}, "shares_at_the_fermi_level_percent": {"Al 3p": 35, "Ga 4p": 28, "Ga 4s": 14, "the rest": 24}, "states_at_the_fermi_level_per_eV_per_atom_of_its_element": {"Ga 4s": 0.12, "Ga 4p": 0.24, "Al 3p": 0.22}}, "structure": {"cell": {"a": 2.882, "b": 3.952, "c": 20.187}, "sites": [["Ga", "2a", 0, 0, 0], ["Ga", "4i", 0, 0, 0.1437], ["Al", "4i", 0, 0, 0.2852], ["Al", "4i", 0, 0, 0.4282]], "relaxed_in": "r²SCAN", "starting_structure": "a calculated one from the Alexandria database"}, "ground_state": {"method": "r²SCAN", "program": "our DFT code", "energy_above_hull_meV_per_atom": 83, "magnetic_order": "none"}, "notes_on_the_results": {"notes": ["Within 1.5 eV of the Fermi level the density of states, per eV and atom and averaged over about 0.1 eV, is highest (0.40) at +1.15 eV. Within 1.5 eV of the Fermi level it is lowest (0.30) at the lower end of that range."]}, "run_times": {"this_property": ["Our DFT code, r²SCAN single point with density of states (7 atoms, 12×12×12 k-mesh, 23×23×23 k-mesh for the density of states): 28 s on 16 vCPUs (AMD EPYC)."]}}